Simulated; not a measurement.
{"conductor": "Pd2Si (Fe2P type)", "space_group": "P-62m (189)", "shape": "a free-standing wire along [2-1-10]", "atoms_in_the_bare_cut's_repeat": "Pd5Si3", "nominal_diameter_nm_at_r²SCAN's_lattice": 0.47, "series": ["The wires of Pd2Si (Fe2P type) along [2-1-10]"], "about": "The ballistic conductance counts the channels that are open along the current, with the atoms at rest. It's the most that this perfect periodic structure could pass, with ideal contacts, and isn't a resistivity: a real line conducts far less once it's longer than a mean free path, and roughness can scatter its surface's states most.", "method": "Plane-wave PAW DFT in VASP, in r²SCAN, PBEsol, RPBE and PBEsol+SOC, at 450 eV, with the datasets Si and Pd, about 11 Å of vacuum and no dipole correction. The structure is r²SCAN's, and in PBEsol and RPBE it's scaled evenly to that method's own bulk volume, without being relaxed again. PBEsol+SOC adds spin–orbit coupling to PBEsol's converged potential, without further self-consistency. The self-consistent run, which gives the work function, has a Gaussian smearing of 0.06 eV, and k-points that span 60 Å or more. In its fixed potential we took the bands and their slopes at 76 k-points in r²SCAN, on a mesh that is 12 times as fine near the Fermi level. Our own script then continued each level linearly across its cell of that mesh, found the chemical potential at 300 K, and averaged the number of open channels over the electrons' energies. The bulk's values are calculated likewise, along the same direction. The nominal diameter and cross-section are those of a cylinder that holds the conductor's atoms at the bulk's mean volume for an atom. The excess energy is at 0 K, over as much of the bulk crystal as its atoms make, with the rest as diamond Si. That is a lower bound, as the conductor may form a richer compound before it can stand beside that element. 1 fΩ m² is 10⁻¹⁵ Ω m², and one quantum is 77.5 µS.", "structure_found_by": "Of the round cuts of about this diameter through the crystal, we took the one that breaks the fewest bonds for its girth and keeps near the formula, by a count of bonds and not by DFT. It keeps r²SCAN's bulk lattice along its axis, in the shortest repeat. PBEsol relaxed all its atoms, both as cut and from a shaken start with no symmetry. The shaken one ended no lower, to within 5 meV, so r²SCAN then relaxed the other. Longer repeats and other packings weren't searched, so it needn't be the lowest form, and a real wire might reconstruct or break up. r²SCAN's relaxation has 0.1 eV of smearing, and k-points that span 80 Å or more. With those it also tried a start with parallel moments and one with mixed signs. The cell is 0.034 eV lower with moments, so it was relaxed again with them, and the other methods start from those. Each method's final run also started from larger moments, whose state is taken, with no further relaxation, if it's over 3 meV lower. r²SCAN was also searched again with its final run's settings, from parallel and mixed moments, and the lowest settled state is taken if it's over 3 meV lower, in that method alone and with no further relaxation. Another magnetic order may be lower still.", "tests": "Our sums gave free electrons' exact conductance within 1% in one, two and three dimensions, but they can miscount at a node or a small gap, usually upwards, unless the mesh there is very fine. Several metals' bulk conductances are within about 1% of those that a second code, our DFT code, gave by another method, and CoSi's and CuAl2's within 3%. A finer mesh moved most tested bulks' by at most about 1%. In six wires, of Cu, Ru, Mo, NiAl, CoSi and NbAs, a cutoff of 600 eV, 5 Å more vacuum or denser k-points in the self-consistent run moved r²SCAN's conductance by at most 1.3%, its excess energy by 0.2% and its work function by 0.09 eV (2%). Two other settings matter more. ", "lab_check": "The conductance hasn't been checked against measurements. The work functions missed our check, on 24 clean faces of ten elements, in films of 1.5 nm or more, against Derry, Kern and Worth's recommended values (as arXiv:1902.07811 quotes them). On average r²SCAN's were 0.28 eV (5.9%) off, PBEsol's 0.20 eV (4.2%) and RPBE's 0.41 eV (8.7%), mostly too low, where our mark was 5%. Their changes between faces were 38 to 43% off, against a mark of 35%, though about 89% had the right sign.", "doubts": ["Some of these results are doubtful; see the notes after them."], "results": {"r²SCAN": {"ballistic_conductance_along": {"[2-1-10]": {"in_quanta_of_2e2_over_h": 1.16, "per_area_of_the_cross_section_per_fOhm_m2": 0.513, "the_bulk's_per_fOhm_m2": 0.357, "over_the_bulk's": 1.44, "quanta_with_the_chemical_potential_shifted_by_eV": {"-0.2": 2.75, "-0.1": 1.65, "+0.1": 1.83, "+0.2": 1.72}, "percent_in_the_up_spin": 46, "conductivity_over_the_bulk's_if_all_states_had_one_lifetime": 1.28}}, "density_of_states_at_the_chemical_potential_per_eV_and_atom_of_the_conductor": 0.258, "the_bulk's_density_of_states": 0.192, "work_function_eV": 4.1, "excess_energy_eV_per_atom": 1.317, "excess_energy_per_nominal_surface_J_m2": 1.76, "moments_in_the_atoms'_spheres_muB": {"least": 0.03, "most": 0.11, "sum": 0.69}}, "PBEsol": {"lengths_scaled_by": 0.9935, "ballistic_conductance_along": {"[2-1-10]": {"in_quanta_of_2e2_over_h": 2.02, "per_area_of_the_cross_section_per_fOhm_m2": 0.909, "the_bulk's_per_fOhm_m2": 0.353, "over_the_bulk's": 2.58, "quanta_with_the_chemical_potential_shifted_by_eV": {"-0.2": 1.18, "-0.1": 1.54, "+0.1": 1.52, "+0.2": 1.02}, "conductivity_over_the_bulk's_if_all_states_had_one_lifetime": 2.0}}, "density_of_states_at_the_chemical_potential_per_eV_and_atom_of_the_conductor": 0.862, "the_bulk's_density_of_states": 0.198, "work_function_eV": 4.2, "excess_energy_eV_per_atom": 1.417, "excess_energy_per_nominal_surface_J_m2": 1.92, "moments_in_the_atoms'_spheres_muB": "none", "another_state_of_the_spins": {"from": "larger starting moments", "the_cell's_energy_over_the_state_above_eV": 0.002, "moments_muB": {"least": 0.02, "most": 0.09, "sum": 0.48}}}, "RPBE": {"lengths_scaled_by": 1.0131, "ballistic_conductance_along": {"[2-1-10]": {"in_quanta_of_2e2_over_h": 1.58, "per_area_of_the_cross_section_per_fOhm_m2": 0.684, "the_bulk's_per_fOhm_m2": 0.359, "over_the_bulk's": 1.91, "quanta_with_the_chemical_potential_shifted_by_eV": {"-0.2": 2.28, "-0.1": 1.97, "+0.1": 1.6, "+0.2": 1.45}, "percent_in_the_up_spin": 45, "conductivity_over_the_bulk's_if_all_states_had_one_lifetime": 1.35}}, "density_of_states_at_the_chemical_potential_per_eV_and_atom_of_the_conductor": 0.648, "the_bulk's_density_of_states": 0.212, "work_function_eV": 4.04, "excess_energy_eV_per_atom": 1.01, "excess_energy_per_nominal_surface_J_m2": 1.31, "moments_in_the_atoms'_spheres_muB": {"least": 0.03, "most": 0.11, "sum": 0.62}}, "PBEsol+SOC": {"lengths_scaled_by": 0.9935, "ballistic_conductance_along": {"[2-1-10]": {"in_quanta_of_2e2_over_h": 1.51, "per_area_of_the_cross_section_per_fOhm_m2": 0.678, "the_bulk's_per_fOhm_m2": 0.35, "over_the_bulk's": 1.94, "quanta_with_the_chemical_potential_shifted_by_eV": {"-0.2": 1.19, "-0.1": 1.55, "+0.1": 1.48, "+0.2": 1.03}, "conductivity_over_the_bulk's_if_all_states_had_one_lifetime": 1.24}}, "density_of_states_at_the_chemical_potential_per_eV_and_atom_of_the_conductor": 0.817, "the_bulk's_density_of_states": 0.199}}, "agreement_on_the_conductance_per_area": {"[2-1-10]": {"range_across_methods_as_percent_of_their_mean": 57, "it_is": "above the bulk's in every method"}}, "inside_the_wire": {"about": "In r²SCAN. The shares of the conductance along [2-1-10] weigh each state by its projections on the atoms' spheres, which favour d orbitals.", "a_bond_joins_atoms_of_the_ideal_cut_within_A": 3.06, "percent_of_the_bulk's_bonds_lost": 51, "mean_change_in_a_bond's_length_percent": -0.1, "widest_distance_across_between_nuclei_A": 3.8, "percent_of_atoms_that_lost_a_bond": 100, "percent_of_the_conductance_on_those": 100}, "structure_in_r²SCAN": {"repeat_A": [[6.4791, 0.0, 0.0]], "currents'_directions": {"[2-1-10]": [1.0, 0.0, 0.0]}, "atoms_A": [["Pd", 4.923, 3.625, 6.414], ["Pd", 0.65, 3.625, 8.212], ["Si", 2.826, 3.625, 7.409], ["Si", 0.407, 5.022, 6.302], ["Pd", 2.607, 5.034, 5.57], ["Si", 0.407, 2.229, 6.302], ["Pd", 2.607, 2.215, 5.57], ["Pd", 0.392, 3.625, 4.45]], "their_moments_muB": [0.05, 0.08, 0.02, 0.09, 0.08, 0.09, 0.08, 0.1]}, "notes_on_the_results": {"doubts": ["An atom moved by 0.7 Å from the ideal cut, so this has partly rebuilt itself, and may no longer have the named faces or the crystal's packing.", "It has moments in r²SCAN, unlike the bulk in these runs. r²SCAN tends to overestimate a metal's moments, so they may be too large or spurious.", "The methods differ by over half on the largest moment, which is part of their spread.", "In r²SCAN the conductance changes by over half within 0.1 eV of the chemical potential, so a small error in the levels would move it much.", "In PBEsol two starts ended in different states of the spins. "]}, "run_times": ["r²SCAN relaxation of a bulk crystal, in VASP, 4 runs (2 to 9 atoms): 14 to 179 s each on 16 vCPUs (AMD EPYC, Intel Xeon).", "r²SCAN bands of a bulk crystal, in VASP (9 atoms): 724 s on 32 vCPUs (AMD EPYC).", "PBEsol relaxation of a bulk crystal, in VASP, 4 runs (2 to 9 atoms): 5 to 246 s each on 16 vCPUs (AMD EPYC, Intel Xeon).", "PBEsol bands of a bulk crystal, in VASP (9 atoms): 239 s on 32 vCPUs (AMD EPYC).", "RPBE relaxation of a bulk crystal, in VASP, 4 runs (2 to 9 atoms): 10 to 162 s each on 16 vCPUs (AMD EPYC, Intel Xeon).", "RPBE bands of a bulk crystal, in VASP (9 atoms): 246 s on 32 vCPUs (AMD EPYC).", "PBEsol bands with spin–orbit coupling of a bulk crystal, in VASP (9 atoms): 772 s on 32 vCPUs (AMD EPYC).", "PBEsol relaxation of a wire, in VASP, which ended unfinished (8 atoms): 306 s on 16 vCPUs (AMD EPYC).", "PBEsol relaxation of a wire, in VASP, 2 runs (8 atoms): 99 to 319 s each on 16 vCPUs (AMD EPYC).", "r²SCAN relaxation of a wire, in VASP, 2 runs (8 atoms): 267 to 519 s each on 16 vCPUs (AMD EPYC, Intel Xeon).", "r²SCAN single point of a wire, in VASP, 5 runs (8 atoms): 164 to 499 s each on 16 vCPUs (AMD EPYC, Intel Xeon).", "r²SCAN bands of a wire, in VASP (8 atoms): 1,485 s on 16 vCPUs (Intel Xeon).", "r²SCAN single point of a bulk crystal, in VASP, 2 runs (2 to 9 atoms): 27 to 444 s each on 16 vCPUs (AMD EPYC).", "PBEsol bands of a wire, in VASP (8 atoms): 803 s on 16 vCPUs (AMD EPYC).", "PBEsol single point of a wire, in VASP (8 atoms): 79 s on 16 vCPUs (AMD EPYC).", "PBEsol single point of a bulk crystal, in VASP, 2 runs (2 to 9 atoms): 9 to 140 s each on 16 vCPUs (Intel Xeon).", "RPBE bands of a wire, in VASP (8 atoms): 614 s on 16 vCPUs (AMD EPYC).", "RPBE single point of a wire, in VASP (8 atoms): 75 s on 16 vCPUs (AMD EPYC).", "RPBE single point of a bulk crystal, in VASP, 2 runs (2 to 9 atoms): 9 to 158 s each on 16 vCPUs (AMD EPYC).", "PBEsol bands with spin–orbit coupling of a wire, in VASP (8 atoms): 1,359 s on 16 vCPUs (AMD EPYC)."]}